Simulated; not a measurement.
{"formula": "SrSn2Ge2", "space_group": "P-3m1", "property": "Mössbauer parameters", "of": {"nucleus": "119Sn"}, "method": {"name": "r²SCAN", "program": "dft", "known_error": "In our tests its isomer shifts missed 27 measured ones by 0.12 mm/s on average, and its splittings were typically a quarter off, and too large for tin(II)."}, "notes": ["The parameters are for atoms at rest. Velocities are for the γ ray of 23.87 keV. The splitting has the sign of eQVzz, for the excited level's tabulated quadrupole moment Q of −132 mb (Stone, IAEA, INDC(NDS)-0833, 2021).", "The isomer shift is against CaSnO₃ or SnO₂, from the density at the nucleus by a straight line that is fitted to the measured shifts of 27 sites. How well it ranks similar crystals hasn't been tested.", "Spin–orbit coupling is left out, which can move the gradients at and beside Sn. In our tests it moved some heavy elements' by next to nothing, and Bi's in Bi₂Se₃ by over half."], "structure": {"cell": {"a": 4.825, "c": 6.972}, "sites": [["Sr", "1a", 0, 0, 0], ["Sn", "2d", "1/3", "2/3", 0.3533], ["Ge", "2d", "1/3", "2/3", 0.7438]], "relaxed_in": "r²SCAN", "starting_structure": "a calculated one from the Alexandria database"}, "values": {"sites": {"Sn": {"isomer_shift_mm_per_s": 2.5, "quadrupole_splitting_mm_per_s": 0.4, "Vzz_1e21_V_per_m2": -4.81, "asymmetry": 0, "Vzz_axis": "along c (towards a neighbouring Ge)"}}}, "ground_state": {"method": "r²SCAN", "program": "dft", "energy_above_hull_meV_per_atom": 105, "magnetic_order": "none"}, "notes_on_the_results": {"notes": ["By Löwdin's projections, Sn's valence shell holds 1.47 s and 2.28 p electrons, of which the p orbital along the axis of Vzz holds 0.76 electrons, and the two across it 0.76 each on average. These counts move charge from anions to cations, so they compare only between sites with like neighbours, and to about 0.03 electron. In our tests an imbalance of under 0.2 electron followed the gradient poorly. In a few test crystals an s electron was worth about +3.6 mm/s of shift, and a p electron −0.4."]}, "run_times": {"this_property": ["r²SCAN single point with electric field gradients (5 atoms, 3,468 k-points): 9 s on 16 vCPUs (AMD EPYC).", "r²SCAN single point with electric field gradients (5 atoms, 1,521 k-points): 14 s on 4 vCPUs (AMD EPYC).", "r²SCAN single point (5 atoms, 700 k-points): 12 s on 4 vCPUs (AMD EPYC).", "Together these used 4.1 vCPU-minutes."]}}